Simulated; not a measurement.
{"material": "amorphous In₇₀W₁₆Zn₁₄ oxide", "family": "amorphous oxide semiconductors", "design": {"base": "In", "second": "Zn", "second_percent": 14, "third": "W", "third_percent": 16, "fourth": null, "fourth_percent": 0}, "nominal_atomic_percent": {"In": 26.22, "O": 62.55, "W": 5.99, "Zn": 5.24}, "method": "The learned potential PET-MAD-S 1.6 cooled 6 melts of about 99 atoms (starting temperature 3100 to 3300 K) at 68 to 72 K/ps, with its pressure corrected to DFT's, to 45% of their starting temperature, and then to 300 K in a few ps. r²SCAN+rVV10 then relaxed each glass's atoms and volume at 0 K. Springs kept the hot anions from pairing. So fast a quench leaves more disorder than a real glass has, and the composition may really crystallise or unmix. VASP then calculated the cells in r²SCAN+rVV10 at one k-point, without spin. A cell counts as relaxed if no force is over 0.15 eV/Å. A learned potential proposes how the ions follow a strain or a field, and directions in which it slides are pinned. That can leave one cell's modulus a fifth too high. The moduli are Voigt's averages, an upper bound. Neighbours are counted within 1.32 times the cation's usual distance to its three nearest anions, and their means are over the cations. The mean bond length averages each kind of bond's median. The formation energy is from the elements' crystals and molecules, whose runs had their own cutoff and k-meshes, with no correction. The electrons' responses are plain r²SCAN's. ε∞ is from our DFT code, by perturbation theory on a 3×3×3 mesh, with the cells as VASP had relaxed them. The ions' part of κ is VASP's, with Born charges from a finite field at one k-point. The spectrum is VASP's, of independent electrons on a 3×3×3 mesh, with the empty bands raised by HSE06's shift. Tauc's line is fitted where α is 30,000 to 200,000 per cm, and no gap is given where it ends well below the cells' lowest transitions. The index is at 633 nm, from our DFT code's ε∞, with that spectrum's dispersion.", "check_against_measurements": {"summary": "Against measurements on dense films and bulk glasses of oxides and oxynitrides, this method's mean error, and its root-mean-square error in a change, were: density 1% low and 5% (45 cases); Young's modulus 18% low and 21% (29 cases); index 1% high and 3% (34 cases); dielectric constant κ 3% low and 37% (76 cases); Tauc gap 13% low and 23% (31 cases, and 1 with no value). Over amorphous materials of all sorts, they were 1% high and 2% for 50 bond lengths, and 1% high and 13% for 53 coordination numbers. No formation energy or thermal conductivity was compared. Those cases had ε∞ from VASP's finite field at one k-point, so the index and κ with our DFT code's ε∞ haven't been compared with measurements.", "properties": {"density": {"bar": "met", "least_change_taken_as_resolved": "12%"}, "Young's modulus": {"bar": "missed, with an error in a change of 21% (23% among films), against a bar of 11% and 64% for predicting no change", "least_change_taken_as_resolved": "26%"}, "refractive index": {"bar": "missed, with an error in a change of 4.1% among films, against a bar of 3.5% and 19% for predicting no change", "least_change_taken_as_resolved": "7%"}, "dielectric constant κ": {"bar": "missed, with an error in a change of 37% (45% among films), against a bar of 15% and 90% for predicting no change", "least_change_taken_as_resolved": "57%"}, "mean bond length": {"bar": "missed, with an error in a change of 2.7% among films, against a bar of 2% and 22% for predicting no change", "least_change_taken_as_resolved": "4%"}, "mean coordination number": {"bar": "missed, with an error in a change of 13% (15% among films), against a bar of 10% and 69% for predicting no change", "least_change_taken_as_resolved": "17%"}}}, "density_g_per_cm3": {"mean": 6.857, "standard_error": 0.109, "cells": 5}, "youngs_modulus_gpa": {"mean": 95.516, "standard_error": 4.887, "cells": 5}, "refractive_index": {"mean": 2.163, "standard_error": 0.008, "cells": 3}, "static_dielectric_constant": {"mean": 17.215, "standard_error": 0.822, "cells": 3}, "tauc_gap_ev": {"mean": 3.164, "standard_error": 0.066, "cells": 3}, "mean_coordination": {"mean": 5.522, "standard_error": 0.065, "cells": 5}, "mean_bond_length_angstrom": {"mean": 2.097, "standard_error": 0.004, "cells": 5}, "formation_energy_ev_per_atom": {"mean": -1.873, "standard_error": 0.007, "cells": 5}, "reuss_lower_bound_on_youngs_modulus_gpa": 88.022, "neighbours": {"In": {"O": {"number": 5.715, "median_distance_angstrom": 2.158}}, "O": {"In": {"number": 2.389, "median_distance_angstrom": 2.158}, "W": {"number": 0.527, "median_distance_angstrom": 1.887}, "Zn": {"number": 0.386, "median_distance_angstrom": 2.009}}, "W": {"O": {"number": 5.467, "median_distance_angstrom": 1.887}}, "Zn": {"O": {"number": 4.615, "median_distance_angstrom": 2.009}}}, "spectrum": {"note": "Near and below the gap it includes the defect states that so fast a quench leaves.", "photon_energy_ev": [2.2, 2.7, 3.2, 3.7, 4.2, 4.7, 5.2, 5.7, 6.2], "epsilon_2": [0.0, 0.004, 0.095, 0.404, 1.022, 1.938, 2.769, 3.593, 3.67]}, "notes_on_the_results": {"remarks": ["Cell 2 gave no relaxation. The relaxation stalled.", "HSE06's highest filled and lowest empty levels at Γ, which may be a defect's, lie 2.91, 2.88, 2.78 eV apart in the cells. It puts the six levels on each side of the gap 1.09 eV further apart, on average, than r²SCAN does.", "Tauc's line is fitted to the cells' mean r²SCAN spectrum of independent electrons, raised by that much, where α is 30,000 to 200,000 cm⁻¹. α first reaches 10,000 cm⁻¹ at 3.35 eV and 100,000 cm⁻¹ at 4.30 eV.", "The cells' own indices are 2.172, 2.146, 2.170, and those cells' mean density is 6.941 g/cm³."]}, "run_times": ["melt and quench on the learned potential PET-MAD-S 1.6, 2 runs (99 atoms): 8,827 to 9,249 s each on 4 vCPUs (AMD EPYC).", "melt and quench on the learned potential PET-MAD-S 1.6 (99 atoms): 3,001 s on 16 vCPUs (AMD EPYC).", "r²SCAN response to a field in our DFT code, 3 runs (99 to 101 atoms): 30 to 46 s each on one H100."]}